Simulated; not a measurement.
{"formula": "NaW2O2Br6", "space_group": "Imm2", "property": "altermagnetism and spin splitting", "method": {"name": "r²SCAN+U+rVV10 (U = 3 eV on W)", "program": "dft", "known_error": "Its classing of a given order agreed with a second analysis for all 137 antiferromagnets in our tests, so it is as sure as the calculated order and structure."}, "notes": ["These values belong to the calculated collinear order, which may well not be the real one, and another order would have others.", "The values leave out spin–orbit coupling.", "The remaining notes are on the crystal's structure and ground state.", "The magnetic orders were compared without spin–orbit coupling, which is strong on W, and can change which is lowest.", "r²SCAN+U+rVV10 can choose the wrong magnetic order, or give one to a crystal that really has none.", "A U can give moments to a compound with one d electron that really has none, as it does the metal SrVO₃, and VO₂, whose ions really pair.", "With a U, an order of the d orbitals can distort a crystal far more than it really does."], "caution": "The crystal's structure or ground state is in some doubt; see the notes after the results.", "values": {"is_altermagnet": false, "largest_spin_moment_within_a_sphere_μB": 0.69}, "structure": {"cell": {"a": 3.779, "b": 12.744, "c": 11.083}, "sites": [["Na", "2a", 0, 0, 0], ["W", "2b", 0, 0.5, 0.1702], ["W", "2b", 0, 0.5, 0.8204], ["O", "2a", 0, 0, 0.3241], ["O", "2a", 0, 0, 0.6606], ["Br", "4d", 0, 0.3594, 0.995], ["Br", "4d", 0, 0.3601, 0.6588], ["Br", "4d", 0, 0.3616, 0.3313]], "relaxed_in": "r²SCAN+U+rVV10 (U = 3 eV on W)", "starting_structure": "a calculated one from the Materials Project"}, "ground_state": {"method": "r²SCAN+U+rVV10", "program": "dft", "energy_above_hull_meV_per_atom": 16, "magnetic_order": "antiferromagnetic"}, "notes_on_the_results": {"notes": ["In the calculated order, spins are parallel out to 5.41 Å, and opposed in half of the W1–W2 pairs at 6.85 Å and in all at 7.21 Å. An element's sites are numbered as they come in the structure. The real crystal's pattern can be another.", "It isn't an altermagnet, since a translation takes one spin's atoms to the other's, which makes the two spins' bands the same at every k-point. None of the orders that were searched is one.", "The remaining notes are on the crystal's structure and ground state.", "The crystal's relaxation began in space group Immm with 11 atoms in the primitive cell, and didn't keep that symmetry.", "The ground state's Fermi level lies about 0.8 eV above a gap of about 0.6 eV, with 2 electrons between them for every 22 atoms.", "A U works against bonds between atoms of Mo or W, and favours moments in their place. In this crystal, atoms of Mo or W have moments, and their polyhedra share edges or faces. Not all such neighbours really bond. But if these do, their moments, their couplings and the gap may be false, and a form with shorter bonds may be more stable. An oxide may also seem much more stable than it is: of 36 with such moments, the U lowered the energy above the hull in 28, and by over 100 meV per atom in 11.", "The crystal comes out as a metal with its U, which suits insulators: a U favours moments, and an order of charges or orbitals that would open a gap can be missed."]}}